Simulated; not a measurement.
{"formula": "Ga8SbAs7", "space_group": "F-43m", "property": "point defect", "of": {"defect": "interstitial Sb"}, "method": {"name": "r²SCAN supercell at one k-point, searched from several starting structures in PBEsol, corrected for its size, and set against HSE06's band edges, with the energies of the states that are stable or nearly so from a larger supercell of 128 atoms", "program": "VASP 6.6.1, with our DFT code for the band edges and the permittivity, and pydefect 0.10.1 for the correction", "known_error": "This sort of defect wasn't checked systematically, but donors' levels deeper than 0.1 eV were 0.4 eV from measured ones on average, and anion vacancies' 0.6 eV; formation energies were 0.5 eV off for Schottky and Frenkel pairs, nearly all in halides, and a like calculation of neutral oxygen vacancies was 0.8 eV off; those tests had no larger supercell."}, "notes": ["Charges from +1 to −3 were calculated, in a supercell of 64 atoms whose images lie 11.5 Å apart. There, at one mean-value k-point, away from Γ, VASP relaxed 44 defect structures with PBEsol, and then, with r²SCAN, the best at each charge that the defect held. A relaxation stops, often at its first step in the second functional, once it is predicted to gain under 4 meV more in the first or 8 meV in the second, and that gain is counted. One that runs out of steps may have up to 50 meV left. The size correction (after Kumagai and Oba) uses a static permittivity of 13.2, from our DFT code's perturbation theory with r²SCAN. That functional gives this crystal a direct gap of only 0.55 eV, so the permittivity is a rough one, from a coarse k-mesh that avoids the points of high symmetry.", "The remaining notes are on the crystal's structure and ground state.", "With spin–orbit coupling a gap in r²SCAN is usually too narrow, so it needn't be nearer the real one than the gap without."], "caution": "Some of these results are doubtful; see the notes after them.", "structure": {"cell": {"a": 11.455}, "sites": [["Ga", "16e", 0.1295, 0.1295, 0.1295], ["Ga", "16e", 0.6247, 0.6247, 0.6247], ["Sb", "4a", 0, 0, 0], ["As", "4b", 0.5, 0.5, 0.5], ["As", "24g", 0.0001, 0.25, 0.25]], "relaxed_in": "r²SCAN", "starting_structure": "an ordered model of a disordered alloy, made by putting other elements into a structure from the Materials Project or the Crystallography Open Database and relaxing it with the learned potential PET-OMat"}, "values": {"host_band_gap_eV": 0.91, "stable_charges": [1, 0], "transition_levels": [{"charges": "+1/0", "above_valence_band_eV": 0.01, "below_conduction_band_eV": 0.9}], "formation_energy_with_fermi_level_at_valence_band_top_eV": {"+1": 3.82, "0": 3.83, "-1": 5.13}, "formation_energy_with_fermi_level_in_mid_gap_eV": 3.83, "growth_for_these_energies": {"favours_the_defect": "most", "chemical_potentials_from_elements_at_0_K_eV": {"Sb": 0.0}, "in_equilibrium_with": ["the phases into which the crystal would decompose, in its place", "elemental Sb"]}, "opposite_growth": {"chemical_potentials_from_elements_at_0_K_eV": {"Sb": -0.47}, "in_equilibrium_with": ["the phases into which the crystal would decompose, in its place", "elemental Ga", "solid GaAs from the Materials Project"], "adds_to_formation_energy_eV": 0.47}, "unpaired_electrons": {"+1": 0, "0": 1}}, "ground_state": {"method": "r²SCAN", "program": "our DFT code", "energy_above_hull_meV_per_atom": 18, "magnetic_order": "none"}, "notes_on_the_results": {"notes": ["Aligned by the mean electrostatic potential, HSE06's valence-band top lies 0.16 eV below r²SCAN's, and its conduction-band bottom 0.23 eV above r²SCAN's, whose gap is 0.53 eV with the supercell's settings. These values leave out spin–orbit coupling, which narrows the ground state's gap by 0.14 eV. Unless it is said below, a deep level stays put while those edges move, so its depth changes by that edge's shift.", "With r²SCAN, VASP also relaxed the states that are stable or nearly so in a larger supercell, of 128 atoms whose images lie 16.2 Å apart, and corrected them likewise. That changed their energies by −0.07 eV at +1 and +0.05 eV at 0. The results include those changes, while the structures and any other state's energy are the first cell's. Counting from the valence-band top, the first cell alone gave no level in the gap.", "No negative state was found to be stable in the gap (though the crossing (0/−1) lies only 0.39 eV inside the conduction band).", "At a charge of 0, with one unpaired electron and 48% of the atoms' spin on two As, it has 4 Ga at 2.61 to 2.65 Å, and one As atom has moved 3.4 Å away from it. At a charge of +1, it has 4 Ga at 2.59 to 2.88 Å and 1 As at 2.60 Å, and one As atom has moved 2.3 Å away from it.", "At a charge of −1 it or the atoms near it can rearrange, but the best such structure that was found misses being stable by 0.39 eV where it comes nearest: it has 3 Ga at 2.49 to 3.00 Å and 1 As at 2.58 Å, and one As atom has moved 1.6 Å away from it.", "These energies put the crystal 18 meV per atom above its competing phases of other formulas, which is within the functional's error, so it is taken as level with them, which narrows the chemical potentials' range or fixes them.", "With the Fermi level at the valence-band top, the formation energy is 7.56 eV at a charge of −2 and 8.77 eV at −3. By these runs those charges are never stable, and in a larger cell the defect may not keep them.", "The level (+1/0) lies inside r²SCAN's own valence band, and would leave the gap if it moved with that edge to HSE06's. The level (+1/0) lies so near the valence-band top that the charge +1 may not be stable. Each charge's spin was chosen in PBEsol, at a k-point that splits degenerate levels, so a higher one may be the true one. Only its likeliest places were calculated, so a lower one may have been missed. At a charge of 0 and +1 it has pushed one As so far that it may have taken that atom's site, and left that atom as the interstitial. The two may then cost less apart. Only the nearest neighbours are listed, so longer bonds may be left out.", "The remaining notes are on the crystal's structure and ground state.", "Without spin–orbit coupling, a narrow gap in r²SCAN of a compound of Sb, Te, Hg or Tl can be too wide as well as too narrow."]}, "run_times": {"this_property": ["Our DFT code, r²SCAN single point (16 atoms, 3×3×3 k-mesh): 9 s on 4 vCPUs (Intel Xeon Platinum 8488C).", "Our DFT code, HSE06 single point (16 atoms, 4×4×4 k-mesh): 40 s on 16 vCPUs (AMD EPYC).", "Our DFT code, r²SCAN single point with band energies (16 atoms, 4×4×4 k-mesh, bands at 4 k-points): 15 s on 4 vCPUs (Intel Xeon 6975P-C).", "Our DFT code, r²SCAN DFPT permittivity and Born charges with their ground state (16 atoms, 3×3×3 k-mesh): 7.4 min on 4 vCPUs (Intel Xeon Platinum 8175M).", "Our DFT code, r²SCAN DFPT Γ-point phonons with their ground state (16 atoms, 3×3×3 k-mesh): 15 min on 16 vCPUs (AMD EPYC).", "pydefect, finite-size charge corrections, 47 runs: 2 to 3 s each on 4 vCPUs, summing to 1.8 min.", "Its runs, timed or not, include those on the perfect crystal, and any on an element, but not those behind its hull of competing phases."]}}